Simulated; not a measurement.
{"material": "Pca2₁ ZrO₂(210) on P6₃/mmc Co(10-10)", "what": "A dielectric film's permittivity, and the inverse capacitance of its ideal interface, calculated in r²SCAN+rVV10", "check_against_measurements": "The interface capacitance from this method failed its check against measurements, so it is only an ideal, abrupt interface's and shouldn't be taken for a real device's. On six measured capacitors it did worse than guessing, being about 60 m²/F too low for two of amorphous Al₂O₃, for which sapphire stood in, and from 7 too low to 9 too high for the others. The permittivities were far better than guessing, but also missed the bars that were set beforehand: the static one through a few crystals with soft modes, and the electronic one narrowly.", "cell": {"method": "Both lattices are from r²SCAN+rVV10 in VASP, and the electrode is strained to fit the film. This is the pair's smallest fit, whose faces needn't be those that would grow. The learned potential PET-MAD, with D3's dispersion, relaxed 32 placings and chose the endings and how the two lie. The potential has no spin, so it held the electrode rigid, with stand-ins for any Fe or Co. r²SCAN+rVV10 in our DFT code then relaxed the stack to 0.01 eV/Å, within any symmetry that it nearly had, and with the electrode's last 3 Å held where that potential left it. In DFT the electrode started as a ferromagnet. It wasn't searched for unstable modes, and nothing tests whether the two would react.", "film": {"bulk_lattice_lengths_A": [5.272, 5.064, 5.085], "atoms": 108, "thickness_between_outer_atoms_A": 20.7, "plane_at_the_interface_before_relaxing": "2 O and 2 Zr"}, "electrode": {"bulk_lattice_lengths_A": [2.466, 2.466, 4.003], "atoms": 60, "thickness_between_outer_atoms_A": 9.6, "plane_at_the_interface_before_relaxing": "6 Co", "strain_in_the_plane": "+3.1% and −4.9%"}, "shortest_distance_across": "1.98 Å, from the electrode's Co to the film's O"}, "definitions": "The permittivity is along the film's normal. For a film of thickness t, 1/C per area is t/(ε ε₀) plus this one interface's inverse capacitance, and a capacitor's other interface adds its own. t counts from where the film would begin if all its atoms had the density of its middle, and each Å by which that plane is moved into the film adds 11.29/ε m²/F. A negative value only means that the film acts thinner than t. The added oxide thickness is the same quantity in Å of SiO₂. The electrode's imperfect screening is included. A small part of that, the Fermi level's rise within its bands, was worked out from its levels outside the program. Here t counts from 1.06 Å above the electrode's highest atom. Our DFT code's own output counts t from the input's dielectric_boundary, midway between the two sides, and lacks that small part, so it prints another value.", "with_relaxed_ions": {"method": "r²SCAN+rVV10, with electrons drawn in by a charged sheet over the film. The ions relax in its field, at 0 K, with the film free along its normal and in shear but clamped in its plane. Constant forces cancel those that the first relaxation left.", "program": "our DFT code", "no_value": "It ran out of memory."}, "with_frozen_ions": {"method": "r²SCAN+rVV10, on 5×3 k-points with 0.15 eV of Gaussian smearing. A charged sheet over the film draws in 3×10¹² electrons per cm², and the values come from a straight line through the potential's change in the film. The ions are frozen.", "program": "Our DFT code (PAW, 500 eV)", "known_error": "The permittivity was 5% too high on average, against 36 measured crystals. This inverse capacitance wasn't compared with measurements. A k-mesh twice as fine moved it by up to 0.3 m²/F on ten electrodes. VASP repeated it within 0.5 on five of the six stacks that had a value in both codes.", "moment_of_the_cell_bohr_magnetons": 106.5, "errors_from_the_lines_bend_and_any_leak_alone": {"permittivity": 0.003, "inverse_capacitance_m2_per_F": 0.02}, "electronic_permittivity": 5.0, "inverse_interface_capacitance_m2_per_F": 0.2, "added_oxide_thickness_A": 0.1}, "bulk_crystal": {"method": "The dielectric response of the film's bulk crystal in r²SCAN+rVV10, along the film's normal, at 0 K and in a fixed cell", "program": "our DFT code", "known_error": "Against measurements, the electronic value was 5% too high on average (41 crystals). The static one was a median of 5% off (43), but up to 60% too high where a mode is soft, and over three times too high in rutile.", "pressure_at_this_lattice_GPa": -0.3, "static_permittivity": 22.7, "electronic_permittivity": 5.02}, "structure": {"about": "As relaxed above. The first 108 atoms are the film's.", "cell_in_the_plane_A": [[5.085, 0.0], [0.0, 11.418]], "symbols": "O Zr Zr O O O O O O Zr Zr O O Zr Zr O O O O O O Zr Zr O O Zr Zr O O O O O O Zr Zr O O Zr Zr O O O O O O Zr Zr O O Zr Zr O O O O O O Zr Zr O O Zr Zr O O O O O O Zr Zr O O Zr Zr O O O O O O Zr Zr O O Zr Zr O O O O O O Zr Zr O O Zr Zr O O O O O O Zr Zr O Co Co Co Co Co Co Co Co Co Co Co Co Co Co Co Co Co Co Co Co Co Co Co Co Co Co Co Co Co Co Co Co Co Co Co Co Co Co Co Co Co Co Co Co Co Co Co Co Co Co Co Co Co Co Co Co Co Co Co Co", "positions_A": "0.54 2.03 37.43; 1.69 0.66 36.62; -0.23 6.33 36.80; 0.80 7.87 37.46; 0.98 4.73 36.66; 3.58 4.60 36.48; 0.53 10.47 36.47; 3.05 10.39 36.35; 3.12 7.09 36.05; 1.87 8.77 36.01; -0.26 3.09 35.92; 3.12 1.79 35.72; 0.58 6.65 34.99; 2.26 5.22 35.06; 4.47 10.73 34.77; 0.61 1.19 34.91; 0.74 9.14 34.32; 3.31 9.05 34.09; 0.96 3.72 34.24; 3.51 3.66 34.03; 2.83 11.51 33.69; 2.24 2.03 33.69; 4.63 7.55 33.38; 2.93 6.33 33.41; 0.26 10.96 32.69; 2.06 9.82 32.59; -0.35 3.92 32.35; 0.36 5.82 32.36; 0.90 2.21 32.07; 3.44 2.13 31.85; 0.84 8.25 31.84; 3.39 8.14 31.64; 2.90 4.54 31.39; 2.15 6.44 31.39; -0.38 0.59 31.10; 2.86 10.89 31.06; 0.35 3.99 30.31; 2.17 2.84 30.28; -0.39 8.39 29.99; 0.34 10.30 30.00; 0.88 6.69 29.70; 3.42 6.60 29.50; 0.88 1.33 29.53; 3.42 1.23 29.33; 2.87 9.04 29.04; 2.16 10.95 29.03; -0.38 5.09 28.75; 2.88 3.94 28.73; 0.33 8.48 27.96; 2.16 7.33 27.94; -0.38 1.48 27.66; 0.33 3.38 27.65; 0.87 11.20 27.36; 3.42 11.10 27.17; 0.88 5.82 27.18; 3.42 5.71 26.99; 2.88 2.12 26.70; 2.16 4.02 26.69; -0.39 9.58 26.41; 2.87 8.44 26.39; 0.33 1.55 25.62; 2.16 0.41 25.60; -0.39 5.96 25.32; 0.33 7.87 25.31; 0.88 4.26 25.02; 3.42 4.16 24.81; 0.88 10.31 24.85; 3.42 10.22 24.66; 2.88 6.61 24.35; 2.16 8.51 24.37; -0.39 2.64 24.07; 2.88 1.50 24.04; 0.34 6.04 23.30; 2.15 4.89 23.25; -0.38 10.46 22.97; 0.35 0.94 22.97; 0.86 8.78 22.70; 3.40 8.67 22.52; 0.88 3.37 22.52; 3.41 3.26 22.27; 2.92 11.11 21.98; 2.15 1.57 21.99; 4.65 7.12 21.77; 2.86 5.94 21.68; 0.38 10.58 20.93; 2.13 9.40 20.95; -0.35 3.49 20.64; 0.32 5.40 20.66; 0.91 1.85 20.35; 3.44 1.75 20.04; 0.82 7.88 20.26; 3.35 7.80 20.07; 3.11 4.26 19.41; 2.04 6.15 19.65; -0.35 0.23 19.32; 3.04 10.32 19.31; 0.51 3.62 18.60; 2.23 2.46 18.42; 4.49 8.10 18.37; 0.44 9.86 18.28; 0.62 6.49 18.10; 3.17 6.44 17.97; 1.03 0.89 17.96; 3.54 0.78 17.52; 3.08 8.79 16.93; 2.15 10.59 17.40; 4.40 4.92 17.60; 2.88 3.61 16.79; 2.78 6.28 6.00; 1.51 8.19 6.72; 1.51 6.28 8.16; 0.24 8.19 8.88; 2.78 6.29 10.32; 1.51 8.20 11.04; 1.53 6.30 12.46; 0.25 8.17 13.21; 2.82 6.26 14.61; 1.59 8.21 15.45; 2.78 2.48 6.00; 1.51 4.38 6.72; 1.51 2.48 8.16; 0.24 4.38 8.88; 2.79 2.48 10.32; 1.51 4.38 11.01; 1.51 2.46 12.45; 0.26 4.41 13.14; 2.79 2.43 14.59; 1.53 4.31 15.37; 2.78 10.09 6.00; 1.51 0.57 6.72; 1.51 10.09 8.16; 0.24 0.57 8.88; 2.79 10.08 10.32; 1.52 0.56 11.01; 1.53 10.09 12.48; 0.19 0.56 13.14; 2.90 10.16 14.56; 1.45 0.57 15.12; 0.24 6.28 6.00; 4.05 8.19 6.72; 4.05 6.28 8.16; 2.78 8.19 8.88; 0.25 6.29 10.33; 4.06 8.17 11.04; 4.06 6.28 12.48; 2.78 8.19 13.25; 0.28 6.26 14.66; 4.12 8.19 15.36; 0.24 2.48 6.00; 4.05 4.38 6.72; 4.05 2.48 8.16; 2.78 4.38 8.88; 0.24 2.47 10.32; 4.05 4.39 11.01; 4.06 2.51 12.46; 2.75 4.39 13.15; 0.25 2.46 14.57; 4.08 4.32 15.18; 0.24 10.09 6.00; 4.05 0.57 6.72; 4.05 10.09 8.16; 2.78 0.57 8.88; 0.24 10.09 10.32; 4.06 0.57 11.01; 4.09 10.05 12.46; 2.83 0.59 13.16; 0.31 10.07 14.66; 4.07 0.62 15.60"}, "run_times": ["structure search with the learned potential PET-MAD and D3 (168 atoms): 260 s on 16 vCPUs (Intel Xeon).", "r²SCAN+rVV10 relaxation of the stack in our DFT code (168 atoms): 3,088 s on 32 vCPUs (AMD EPYC).", "r²SCAN+rVV10 gating of the stack with frozen ions in our DFT code (168 atoms): 2,770 s on 60 vCPUs (Intel Xeon).", "r²SCAN+rVV10 gating of the stack in our DFT code, with no result: 6,021 s on 60 vCPUs (Intel Xeon).", "r²SCAN+rVV10 dielectric response of the bulk crystal in our DFT code (12 atoms): 41 s on 16 vCPUs (AMD EPYC)."]}